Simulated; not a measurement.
{"formula": "C7H15NO5", "space_group": "P2_1", "property": "spin–orbit splittings at the band edges", "method": {"name": "r²SCAN with spin–orbit coupling", "program": "dft", "known_error": "In our tests on 11 semiconductors with no atom heavier than tellurium, r²SCAN's split-off energies were typically 5% under the measured ones (in Carrier and Wei, arXiv:cond-mat/0403409), while its gaps are usually too narrow, and its spin splittings have had only one test against measurement (Sakano et al., arXiv:1205.3005)."}, "notes": ["The bands, and so the gap, were made self-consistent with spin–orbit coupling, with no atom moved.", "Coordinates of k are in the reciprocal axes of the conventional cell.", "The remaining notes are on the crystal's structure and ground state.", "In a crystal of molecules, the gap in r²SCAN+rVV10 was typically 35 to 45% narrower than by G₀W₀ in our tests."], "structure": {"cell": {"a": 5.089, "b": 7.163, "c": 11.08, "beta": 91.62}, "sites": [["C", "2a", 0.0045, 0, 0.1257], ["C", "2a", 0.0944, 0.7986, 0.143], ["C", "2a", 0.1523, 0.7611, 0.2762], ["C", "2a", 0.2055, 0.1375, 0.1754], ["C", "2a", 0.2452, 0.8756, 0.547], ["C", "2a", 0.3647, 0.8961, 0.3232], ["C", "2a", 0.4549, 0.8608, 0.4528], ["H", "2a", 0.0285, 0.2842, 0.6738], ["H", "2a", 0.034, 0.5282, 0.9699], ["H", "2a", 0.0625, 0.2034, 0.8871], ["H", "2a", 0.1342, 0.524, 0.3586], ["H", "2a", 0.1154, 0.1176, 0.3584], ["H", "2a", 0.1819, 0.5197, 0.8291], ["H", "2a", 0.1359, 0.2814, 0.1727], ["H", "2a", 0.3157, 0.905, 0.7908], ["H", "2a", 0.3261, 0.82, 0.0016], ["H", "2a", 0.3881, 0.1296, 0.1264], ["H", "2a", 0.388, 0.4589, 0.5218], ["H", "2a", 0.4313, 0.1809, 0.3331], ["H", "2a", 0.4746, 0.0417, 0.8752], ["H", "2a", 0.4535, 0.2234, 0.5439], ["H", "2a", 0.4662, 0.3792, 0.7345], ["O", "2a", 0.0562, 0.9847, 0.5255], ["O", "2a", 0.2414, 0.5762, 0.2933], ["O", "2a", 0.2753, 0.7819, 0.6436], ["O", "2a", 0.3309, 0.7592, 0.0816], ["O", "2a", 0.3365, 0.9471, 0.8742], ["N", "2a", 0.2738, 0.0938, 0.3046]], "relaxed_in": "r²SCAN+rVV10", "starting_structure": "a measured one from the Crystallography Open Database"}, "values": {"r²SCAN_gap_without_the_coupling_eV": 5.4, "r²SCAN_gap_with_the_coupling_eV": 5.4, "valence_top_at": "near k = (0.08, 0, 0.17)", "conduction_bottom_at": "zone-boundary point k = (0.5, 0, −0.5)", "valence_spin_splitting_meV": 0, "conduction_spin_splitting_meV": 0, "conduction_spin_splitting_coefficient_α_eV_Å": "under 0.05"}, "ground_state": {"method": "r²SCAN+rVV10", "program": "dft", "energy_above_hull_meV_per_atom": 114, "magnetic_order": "none"}, "notes_on_the_results": {"notes": ["Without the coupling, neither edge is a threefold level that lies clear of the other bands, so no split-off energy is given.", "Spins at the valence edge: the band's two branches lie within 1 meV of each other. The edge lies 0.142 Å⁻¹ from Γ, where time reversal makes them meet, and 5.1 meV higher than the band there. That is more than the splitting, so the edge has been moved by something else, and no linear coefficient describes it.", "Spins at the conduction edge: the band's two branches lie within 1 meV of each other. Near the zone-boundary point k = (0.5, 0, −0.5) they have no splitting that is linear in k, or one with a coefficient under 0.05 eV Å."]}, "run_times": {"this_property": ["r²SCAN single point, 2 runs (56 atoms): 9 s (96 k-points) and 11 s (24 k-points) on 16 vCPUs.", "r²SCAN single point with band energies, 3 runs (56 atoms, 24 k-points): from 14 s (bands at 17 k-points) to 29 s (bands at 76 k-points) on 16 vCPUs (Intel Xeon), summing to 71 s.", "r²SCAN+SOC single point with band energies (56 atoms, 24 k-points, with a search for the band edges over many further k-points): 72 s on 16 vCPUs (Intel Xeon).", "Together these used 43 vCPU-minutes."]}}